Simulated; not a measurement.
{"series": "Al(EtCp)I* → AlI* + (EtCp)* (EtCp is ethylcyclopentadienyl, C7H9), on the clean faces of conductors", "what_changes": "the face", "about": "These values are gathered from the members' own records, and the series may have further members that aren't given here. A pair of members is compared in the methods that have both. The methods disagree on it if two put it in opposite orders, each by more than any stated margin, and it's otherwise too close to tell if one is within that margin. Signs are counted likewise. A percentage is null where the mean size is within the margin. Agreement between methods doesn't show that they're right.", "quantities": [{"quantity": "the reaction's energy, in eV", "methods_and_checks": ["Plane-wave PAW DFT. rev-vdW-DF2 made the structures and vibrations, from starts that learned potentials proposed, and r²SCAN+rVV10, optB88-vdW and RPBE are single points on those structures. optB88-vdW is close kin to rev-vdW-DF2, so their agreement shows little, and RPBE has no dispersion, so it binds large fragments too weakly. A star marks what is adsorbed. Each fragment is alone in its cell on a clean face, where a film that grows is crowded and rough. Energies are electronic, with no zero-point energy unless they say so. Against 9 binding energies of H, O and small molecules on Ru, Rh and Ir, derived from measurements, the mean absolute error was 0.33 eV (29% of the mean size) in rev-vdW-DF2, 0.49 (43%) in r²SCAN+rVV10, 0.33 (29%) in optB88-vdW and 0.29 (25%) in RPBE. In rev-vdW-DF2, all of them were too strong. RPBE's error is mostly that of NH₃ and two alkanes, which it binds too weakly or not at all. In rev-vdW-DF2, 7 differences between them of over 0.2 eV (0.61 on average) were 25% off, and 100% had the right sign. So rev-vdW-DF2 missed our pass mark (0.2 eV and 25%, with differences under 50% off and 85% right in sign). Trends between faces are barely tested. No measured case had a halogen, a precursor or a large ligand, or was on Mo or a compound. In all 26 whole reactions that were checked against tabulated enthalpies (of metal halides, carbonyls and RuO₄), all four methods put the way from the gaseous precursor to the film too far uphill, by a mean 1.6 to 1.9 eV a molecule (47% to 57% of the mean size). Their spread doesn't show this error, and how it's shared among the steps is unknown."], "members": [{"member": "CoAl(110)", "note": "Al(EtCp)I* has a ring that lies on the slab, and holds its Al by only one carbon, so it's well on the way to splitting.", "rev-vdW-DF2": 0.1, "r²SCAN+rVV10": 0.23, "optB88-vdW": 0.05}, {"member": "IrAl(110)", "note": "Al(EtCp)I* has a ring that lies on the slab, and holds its Al by only one carbon, so it's well on the way to splitting.", "rev-vdW-DF2": 0.1, "r²SCAN+rVV10": 0.22, "optB88-vdW": 0.03, "RPBE": -0.22}, {"member": "NiAl(100)", "note": "Al(EtCp)I* has a ring that lies on the slab, and holds its Al by only one carbon, so it's well on the way to splitting.", "rev-vdW-DF2": -0.92, "r²SCAN+rVV10": -1.04, "optB88-vdW": -0.94, "RPBE": -1.46}, {"member": "NiAl(110)", "rev-vdW-DF2": 0.28, "r²SCAN+rVV10": 0.09, "optB88-vdW": 0.46, "RPBE": 0.41}, {"member": "Ni₂Al₃(10-11)", "rev-vdW-DF2": -0.58, "r²SCAN+rVV10": -0.56, "optB88-vdW": -0.58, "RPBE": -0.81}]}, {"quantity": "the barrier, as the rise from the reactants to the highest of them, the top and the products, in eV", "methods_and_checks": ["Plane-wave PAW DFT. rev-vdW-DF2 made the structures and vibrations, from starts that learned potentials proposed, and r²SCAN+rVV10, optB88-vdW and RPBE are single points on those structures. optB88-vdW is close kin to rev-vdW-DF2, so their agreement shows little, and RPBE has no dispersion, so it binds large fragments too weakly. A star marks what is adsorbed. Each fragment is alone in its cell on a clean face, where a film that grows is crowded and rough. Energies are electronic, with no zero-point energy unless they say so. Against 15 barriers of small molecules on Ru, Rh, Ir and NiAl, derived from measurements (three are those of functionals that match molecular beams, one of them RPBE), the mean absolute error was 0.41 eV (46% of the mean size) in rev-vdW-DF2, 0.50 (55%) in r²SCAN+rVV10, 0.35 (39%) in optB88-vdW and 0.16 (18%) in RPBE. On average rev-vdW-DF2 put the 7 from the gas 0.56 eV (77%) too low, the 5 splittings on the surface 0.29 eV (31%) too low and the 3 recombinations 0.28 eV (22%) too high. In rev-vdW-DF2, 29 differences between them of over 0.2 eV (0.87 on average) were 58% off, and 86% had the right sign. So rev-vdW-DF2 missed our pass mark (0.2 eV and 25%, with differences under 50% off and 85% right in sign). RPBE met it. Trends between faces are barely tested. No measured case had a halogen, a precursor or a large ligand, or was on Mo or a silicide. In all 26 whole reactions that were checked against tabulated enthalpies (of metal halides, carbonyls and RuO₄), all four methods put the way from the gaseous precursor to the film too far uphill, by a mean 1.6 to 1.9 eV a molecule (47% to 57% of the mean size). Their spread doesn't show this error, and how it's shared among the steps is unknown."], "members": [{"member": "CoAl(110)", "note": "Al(EtCp)I* has a ring that lies on the slab, and holds its Al by only one carbon, so it's well on the way to splitting. The top has a moment, but r²SCAN+rVV10 would make the whole slab a magnet. So that method ran without spin, and its energy includes rev-vdW-DF2's change with spin, of -0.03 eV.", "rev-vdW-DF2": 0.52, "r²SCAN+rVV10": 0.59, "optB88-vdW": 0.49, "RPBE": 0.33}, {"member": "IrAl(110)", "note": "Al(EtCp)I* has a ring that lies on the slab, and holds its Al by only one carbon, so it's well on the way to splitting.", "rev-vdW-DF2": 0.27, "r²SCAN+rVV10": 0.38, "optB88-vdW": 0.19, "RPBE": 0.11}, {"member": "NiAl(100)", "note": "Al(EtCp)I* has a ring that lies on the slab, and holds its Al by only one carbon, so it's well on the way to splitting. ", "rev-vdW-DF2": 0.56, "r²SCAN+rVV10": 0.52, "optB88-vdW": 0.58, "RPBE": 0.23}, {"member": "NiAl(110)", "rev-vdW-DF2": 0.56, "r²SCAN+rVV10": 0.52, "optB88-vdW": 0.63, "RPBE": 0.72}, {"member": "Ni₂Al₃(10-11)", "note": "On the lowest proposed path DFT found no saddle, and its start relaxed straight to the products.", "r²SCAN+rVV10": 0.13, "optB88-vdW": 0.15, "RPBE": 0.08}]}]}